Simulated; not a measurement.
{"formula": "Ca2GeS4", "space_group": "Pnma", "property": "spin–orbit splittings at the band edges", "method": {"name": "r²SCAN with spin–orbit coupling", "program": "dft", "known_error": "In our tests on 11 semiconductors with no atom heavier than tellurium, r²SCAN's split-off energies were typically 5% under the measured ones (in Carrier and Wei, arXiv:cond-mat/0403409), while its gaps are usually too narrow, and its spin splittings have had only one test against measurement (Sakano et al., arXiv:1205.3005)."}, "notes": ["The bands, and so the gap, were made self-consistent with spin–orbit coupling, with no atom moved.", "The crystal has an inversion, which with time reversal keeps every level twofold, so no band's spins are split.", "Coordinates of k are in the reciprocal axes of the conventional cell.", "The remaining notes are on the crystal's structure and ground state.", "The gap in r²SCAN+rVV10 is typically 20 to 30% too narrow, by our tests."], "caution": "The crystal's structure or ground state is in some doubt; see the notes after the results.", "values": {"r²SCAN_gap_without_the_coupling_eV": 2.99, "r²SCAN_gap_with_the_coupling_eV": 2.97, "valence_top_at": "Γ", "conduction_bottom_at": "near k = (0, 0, 0.42)", "valence_spin_splitting_meV": 0, "valence_spin_splitting_coefficient_α_eV_Å": 0, "conduction_spin_splitting_meV": 0, "conduction_spin_splitting_coefficient_α_eV_Å": 0}, "structure": {"cell": {"a": 13.603, "b": 8.171, "c": 6.305}, "sites": [["Ca", "4a", 0, 0, 0], ["Ca", "4c", 0.2268, 0.25, 0.4825], ["Ge", "4c", 0.4069, 0.25, 0.9074], ["S", "4c", 0.0582, 0.25, 0.7296], ["S", "4c", 0.4076, 0.25, 0.2554], ["S", "8d", 0.169, 0.5368, 0.2601]], "relaxed_in": "r²SCAN+rVV10", "starting_structure": "a calculated one from the Materials Project"}, "ground_state": {"method": "r²SCAN+rVV10", "program": "dft", "energy_above_hull_meV_per_atom": 0, "magnetic_order": "none"}, "notes_on_the_results": {"notes": ["Without the coupling, neither edge is a threefold level that lies clear of the other bands, so no split-off energy is given.", "The remaining notes are on the crystal's structure and ground state.", "Learned potentials relaxed some other structures of this formula and put them higher, and DFT didn't calculate them, so one may still be lower."]}, "run_times": {"this_property": ["r²SCAN single point (28 atoms, 18 k-points): 13 s on 4 vCPUs (AMD EPYC).", "r²SCAN single point (28 atoms, 60 k-points): 9 s on 16 vCPUs (AMD EPYC).", "r²SCAN single point with band energies, 3 runs (28 atoms, 18 k-points): from 13 s (bands at 24 k-points) to 29 s (bands at 81 k-points) on 16 vCPUs (AMD EPYC), summing to 68 s.", "r²SCAN+SOC single point with band energies (28 atoms, 18 k-points, with a search for the band edges over many further k-points): 35 s on 16 vCPUs (AMD EPYC).", "Together these used 31 vCPU-minutes."]}}